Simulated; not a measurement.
{"film": "amorphous In–Ga–Zn oxide (In:Ga:Zn = 2:2:1)", "defect": "one added H", "series": "Added H atoms in amorphous In–Ga–Zn oxide (In:Ga:Zn = 2:2:1), from site to site", "method": "Plane-wave PAW DFT in our DFT code, at the one k-point (¼, ¼, ¼) and at the film's own fixed lattice. r²SCAN found the structures, with the middle of a smooth cutoff at 330 eV in the searches and then at 540 eV. HSE06, DD-PBE0 and HISS are single points at those structures, at 510 eV. DD-PBE0 has 1/ε∞ = 0.278 of exact exchange, by the film's calculated ε∞, and HISS is a double range-separated hybrid. An even number of electrons was relaxed without spin, and then tested for a lower magnetic state in r²SCAN, but in the hybrids only at saddles with a narrow gap. \"HSE06, relaxed\" is no single point, but has each structure converged again in HSE06. At each charge DFT relaxed starting structures about the site, and for a full shell that stayed there a learned potential proposed more. The lowest form at the site was taken, which needn't be the lowest in the cell. Where hops were searched, it then settled, step by step, into any lower minimum that it reaches with its electrons kept, either over less than 0.2 eV or, if that minimum is no hop away, by a way no higher than its lowest hop. Values are for the settled form unless they say otherwise. H was searched throughout one sphere, of radius 3.5 Å about an O, so its forms lie at different places. At +1 it's a hydroxyl. At −1 it was searched as H⁻ on metal, and separately as a hydroxyl beside two electrons that metals trap within 4.2 Å of the H, and a level takes the lower of those in each method unless it says otherwise. That second search mostly began by drawing two metals together as the O between them made way. It had no learned potential, hops or settling, so how fast its form arises is unknown, and charge 0 wasn't started from it. A hop moves an O or H by over 1.5 Å to another site, or changes what an H is bonded to. It keeps any trapped electrons at every minimum and saddle on its way, and in r²SCAN has a barrier back of at least 0.15 eV. Its barrier is r²SCAN's highest saddle over the start, with no zero-point energy or correction for images. Where it has several, those within 0.1 eV of that one were tested too, and some lower ones, as where its prefactor is large. Its rate adds the waiting time over any of them that lengthens the wait by a quarter or more in some method. An untested one may still be the slowest. A rate is along that one way, and counts no time in any minimum but the start. A hop's end may fall further. A single hop may be undone, so these aren't the activation energies of diffusion. Climbing-image nudged elastic bands (NEBs) ran towards the likeliest neighbouring minima. A saddle was sought at each hump, and any that converged was relaxed down both sides, until saddles, or NEBs with no hump, joined the two ends, or a few rounds had run. The lowest hops found are given, with each sort of end in turn. Rates are from harmonic transition-state theory with quantum modes and no thermal expansion, times Skodje and Truhlar's tunnelling factor for a parabolic barrier. A prefactor is one saddle's rate divided by exp(−barrier/kT), so it includes the zero-point energy, which the barrier leaves out. Every method's rate has r²SCAN's prefactor, in which any other mode within 15 cm⁻¹ of zero counts as 15. The modes are the whole cell's, at the lower cutoff. Structures and charges are r²SCAN's. In, Ga and Zn count as bonded to O within 2.65, 2.35 and 2.5 Å, and to H within 2.45, 2.2 and 2.25. A bond to O is broken or made if it passes that by 0.15 Å on both sides. Coordinates are in Å from the O, the vacant site, the H or the middle of two H.", "film's_making": "The film is modelled by 8 cubic, periodic and stoichiometric cells of 168 atoms, with no surface and no hydrogen of their own. A learned potential cooled each from a melt, at 10 K/ps from 1,900 to 700 K, at no pressure. r²SCAN relaxed the cells to zero pressure, though a cube keeps a shear stress of about 1 GPa, and aged them: it put a vacancy (neutral, and +2) or a proton at each O, or a hydride beside each metal atom, relaxed, undid that and relaxed again, and kept any form that was over 0.04 eV lower with no O–O or metal–metal bond. A wider search can still find lower ones. A sputtered or ALD film isn't made so, and its structure may differ.", "known_errors": "At 34 sites r²SCAN's search was repeated with twice the effort and another seed. Of their 50 lowest barriers, 37 stayed within 0.05 eV. The rest moved by a median of 24%, and three several-fold, mostly as the defect began in another form. At the full cutoff and with opposite finite differences, 12 hops' r²SCAN prefactors moved by 0.08 of a decade (root mean square; 20%), but the harmonic approximation itself wasn't tested. Converged again in cells eight times as large, in r²SCAN at the lower cutoff, 61 barriers moved by 0.10 eV (root mean square; 12% of their mean), and most where the defect rearranges the film widely. Nine more had saddles whose filled level lay over r²SCAN's conduction edge or within 0.3 eV of it, and at least four of those ionised. Even with their electrons kept at the defect, the nine fell by 25% on average (17% in HSE06 at those structures), and two by over 75%. At the same structures, 31 r²SCAN barriers differed in VASP by 0.05 eV (root mean square; 6%). Against the RPA at the same structures, 36 barriers of defects with H were on average 12% lower in r²SCAN, and 7 to 8% in HSE06 and DD-PBE0, while HISS's scattered by 12%. For 24 of bare vacancies, the root mean square difference was 5% in HSE06 and DD-PBE0, 10% in r²SCAN and 14% in HISS. ", "lab_check": "We found no measurement of single hops in a film, or of H⁻'s, so only H⁺'s long-range diffusion was tested. For H⁺ in crystalline In₂O₃, HSE06's diffusivity at 450 °C was 6 times the measured one, within our bar of 30 times, but its activation energy was 44% (0.21 eV) too high, which misses our bar of 25%. In amorphous InGaZnO₄, HSE06's diffusivity (a geometric mean of eight cells) was off from four measured ones by a factor of 12 (from the logarithms' root mean square), within the bar of 30, being about 12 times too low at 100 °C and 19 times too high at 400. Its activation energy was 54% (0.44 eV) over the slope through those four, which misses the bar of 25%, and the other methods' were 46 to 68% over. The search was widened after the first comparison, in which HSE06 had a factor of 14 and 61%. The four are from one study, by way of a later paper's figure, of films rich in H whose ratio we took to be 1:1:1, and don't lie on one line: deuterium's slope up to 200 °C is 0.89 eV, and H's from 300 °C is 1.29. In crystalline ZnO, where we set no bar as measured slopes disagree, HSE06's diffusivity at 300 °C was about 85 times two measured ones, which traps may lower. Models of films' anneals and transistors' drift that were built on like calculations have missed their tests against measurements.", "cell": {"atoms": "In28 Ga28 Zn14 O98", "side_Å": 12.98, "film's_density_g/cm³": 5.88}, "site": "cell 8, site 84, an O that was chosen at random, apart from its cell's others", "charges": [{"charge": "+1", "start": {"hydrogen_is": "a hydroxyl", "hydrogen": [{"nearest_O_Å": 0.977, "next_O_Å": 2.03, "between_those_O_Å": 2.95, "nearest_O's_metals": "Zn at 2.09 Å (4 O), In at 2.16 Å (6 O), Zn at 2.18 Å (6 O)", "Bader_charge_e": 0.58}]}, "search": "15 relaxations at neighbouring places, 28 NEBs and 34 saddles, after pooling with another search in this cell", "hops": [{"hop": "the proton moves to another O", "saddles_on_the_way": 3, "H_moves_Å": [1.73], "film's_change": {"furthest_move": "Zn by 1.49 Å", "move_over_0.5_Å": "1 Zn, 3 O and 1 In", "bonds_broken": "2 In–O and 2 Zn–O", "bonds_made": "3 In–O, 1 Ga–O and 1 Zn–O"}, "saddle": {"its_unstable_mode_moves_most": "H", "hydrogen": [{"nearest_O_Å": 1.203, "next_O_Å": 1.23, "between_those_O_Å": 2.41, "nearest_O's_metals": "In at 2.20 Å (6 O), In at 2.25 Å (5 O), In at 2.26 Å (5 O), Zn at 2.45 Å (5 O)", "Bader_charge_e": 0.6}], "atoms_within_3.5_Å_of_the_moving_H_xyz": "H 0.00 0.00 0.00; O -0.96 -0.60 -0.41; O 0.74 0.88 0.44; Zn -0.66 1.82 -0.71; In -1.97 -0.35 1.53; In 0.14 -2.53 -0.02; O 1.19 -1.76 -1.63; O -0.52 -1.92 1.86; Zn 0.49 1.59 2.35; In 2.72 1.09 -0.31; O -2.53 1.50 0.07; Ga 0.93 -0.42 -2.87; O 1.51 1.29 -2.39; O -1.44 1.49 2.47; In -2.09 -1.53 -2.12", "imaginary_wavenumber_cm⁻¹": 868}, "end": {"hydrogen_is": "a hydroxyl", "hydrogen": [{"nearest_O_Å": 0.986, "next_O_Å": 1.79, "between_those_O_Å": 2.73, "nearest_O's_metals": "In at 2.20 Å (6 O), In at 2.23 Å (5 O), In at 2.36 Å (5 O)", "Bader_charge_e": 0.61}]}, "end_over_the_start_eV": {"r²SCAN": 0.18, "HSE06": 0.14, "DD-PBE0": 0.14, "HISS": 0.11, "HSE06, relaxed": 0.14}, "barrier_eV": {"r²SCAN": 0.37, "HSE06": 0.35, "DD-PBE0": 0.35, "HISS": 0.31, "HSE06, relaxed": 0.35}, "barrier's_range_across_methods": {"eV": 0.06, "percent_of_their_mean": 17}, "zero-point_change_eV": -0.11, "other_saddles_that_slow_it": [{"over_r²SCAN's_highest_eV": {"r²SCAN": -0.01, "HSE06": -0.04, "DD-PBE0": -0.05, "HISS": -0.09}, "imaginary_wavenumber_cm⁻¹": 53, "zero-point_change_eV": 0.02, "prefactor_THz": {"100 °C": 1.6, "250 °C": 1.7, "400 °C": 1.6}}], "rates": {"100 °C": {"prefactor_THz": 580.0, "log10_of_the_rate_per_second": {"r²SCAN": 7.3, "HSE06": 8.0, "DD-PBE0": 8.2, "HISS": 9.2, "HSE06, relaxed": 8.0}, "range_in_decades": 1.9, "H's_rate_over_D's": 1.1}, "250 °C": {"prefactor_THz": 240.0, "log10_of_the_rate_per_second": {"r²SCAN": 8.7, "HSE06": 9.2, "DD-PBE0": 9.3, "HISS": 10.0, "HSE06, relaxed": 9.2}, "range_in_decades": 1.4, "H's_rate_over_D's": 1.1}, "400 °C": {"prefactor_THz": 140.0, "log10_of_the_rate_per_second": {"r²SCAN": 9.5, "HSE06": 9.9, "DD-PBE0": 10.0, "HISS": 10.5, "HSE06, relaxed": 9.9}, "range_in_decades": 1.0, "H's_rate_over_D's": 1.1}}, "notes": ["Its rates, and H's over D's (in r²SCAN), count the other saddle given too, while the barrier and the prefactor beside them are those of r²SCAN's highest alone. A height over it is from single points at both saddles, as the search left them, with spin tested only at a narrow gap. Relaxed HSE06 takes HSE06's."]}, {"hop": "the proton moves to another O", "saddles_on_the_way": 1, "H_moves_Å": [1.59], "film's_change": {"furthest_move": "O by 0.37 Å"}, "saddle": {"its_unstable_mode_moves_most": "H", "hydrogen": [{"nearest_O_Å": 1.184, "next_O_Å": 1.31, "between_those_O_Å": 2.48, "nearest_O's_metals": "In at 2.15 Å (5 O), In at 2.21 Å (6 O), In at 2.32 Å (6 O)", "Bader_charge_e": 0.6}], "atoms_within_3.5_Å_of_the_moving_H_xyz": "H 0.00 0.00 0.00; O -0.60 -0.91 0.47; O 0.42 1.10 -0.57; Zn 0.10 2.04 1.18; In -0.50 -1.98 -1.40; In -2.50 0.16 0.13; O -1.65 -0.19 -1.94; O 1.08 0.76 2.32; Zn -0.99 1.80 -2.00; Ga 2.36 -0.33 1.63; O -1.84 1.94 1.19; In 2.27 1.41 -1.55; O 3.19 0.29 0.05; O 1.90 -2.11 1.63; In -0.17 -2.78 1.78; O 0.71 -1.50 -2.95", "imaginary_wavenumber_cm⁻¹": 954}, "end": {"hydrogen_is": "a hydroxyl", "hydrogen": [{"nearest_O_Å": 0.977, "next_O_Å": 1.91, "between_those_O_Å": 2.83, "nearest_O's_metals": "In at 2.22 Å (5 O), In at 2.24 Å (6 O), In at 2.25 Å (6 O)", "Bader_charge_e": 0.6}]}, "end_over_the_start_eV": {"r²SCAN": 0.27, "HSE06": 0.28, "DD-PBE0": 0.28, "HISS": 0.29, "HSE06, relaxed": 0.28}, "barrier_eV": {"r²SCAN": 0.45, "HSE06": 0.47, "DD-PBE0": 0.49, "HISS": 0.57, "HSE06, relaxed": 0.47}, "barrier's_range_across_methods": {"eV": 0.12, "percent_of_their_mean": 24}, "zero-point_change_eV": -0.13, "rates": {"100 °C": {"prefactor_THz": 460.0, "log10_of_the_rate_per_second": {"r²SCAN": 8.6, "HSE06": 8.3, "DD-PBE0": 8.0, "HISS": 7.0, "HSE06, relaxed": 8.3}, "range_in_decades": 1.6, "H's_rate_over_D's": 3.7}, "250 °C": {"prefactor_THz": 140.0, "log10_of_the_rate_per_second": {"r²SCAN": 9.9, "HSE06": 9.6, "DD-PBE0": 9.4, "HISS": 8.7, "HSE06, relaxed": 9.6}, "range_in_decades": 1.2, "H's_rate_over_D's": 2.7}, "400 °C": {"prefactor_THz": 76.0, "log10_of_the_rate_per_second": {"r²SCAN": 10.5, "HSE06": 10.3, "DD-PBE0": 10.2, "HISS": 9.6, "HSE06, relaxed": 10.3}, "range_in_decades": 0.9, "H's_rate_over_D's": 2.2}}}, {"hop": "the proton moves to another O", "saddles_on_the_way": 3, "H_moves_Å": [3.37], "film's_change": {"furthest_move": "O by 0.60 Å", "move_over_0.5_Å": "1 O", "bonds_broken": "1 In–O and 1 Zn–O", "bonds_made": "1 In–O"}, "saddle": {"its_unstable_mode_moves_most": "H", "hydrogen": [{"nearest_O_Å": 1.215, "next_O_Å": 1.24, "between_those_O_Å": 2.45, "nearest_O's_metals": "Ga at 1.88 Å (4 O), Zn at 2.02 Å (5 O), In at 2.31 Å (6 O)", "Bader_charge_e": 0.58}], "atoms_within_3.5_Å_of_the_moving_H_xyz": "H 0.00 0.00 0.00; O -0.58 1.07 -0.01; O 0.49 -1.12 0.22; Zn -0.90 -1.34 -1.27; Ga 0.96 1.72 0.86; Zn 0.28 -0.79 2.20; O 2.20 0.95 -0.27; Zn -2.34 0.62 0.88; In 2.48 -1.25 -0.56; O 0.93 0.99 2.54; O -1.17 0.15 -2.65; O -2.71 -1.03 -0.21; O -1.65 -0.97 2.23; O 1.05 -1.30 -2.53; In -1.48 2.34 -1.71", "imaginary_wavenumber_cm⁻¹": 899}, "end": {"hydrogen_is": "a hydroxyl", "hydrogen": [{"nearest_O_Å": 0.97, "next_O_Å": 2.24, "between_those_O_Å": 2.82, "nearest_O's_metals": "Ga at 1.93 Å (4 O), Zn at 2.09 Å (5 O), In at 2.33 Å (6 O)", "Bader_charge_e": 0.56}]}, "end_over_the_start_eV": {"r²SCAN": 0.6, "HSE06": 0.58, "DD-PBE0": 0.57, "HISS": 0.54, "HSE06, relaxed": 0.58}, "barrier_eV": {"r²SCAN": 0.78, "HSE06": 0.79, "DD-PBE0": 0.8, "HISS": 0.82, "HSE06, relaxed": 0.79}, "barrier's_range_across_methods": {"eV": 0.04, "percent_of_their_mean": 5}, "zero-point_change_eV": -0.1, "other_saddles_that_slow_it": [{"over_r²SCAN's_highest_eV": {"r²SCAN": -0.05, "HSE06": -0.04, "DD-PBE0": -0.04, "HISS": -0.09}, "imaginary_wavenumber_cm⁻¹": 330, "zero-point_change_eV": -0.02, "prefactor_THz": {"100 °C": 52.0, "250 °C": 51.0, "400 °C": 52.0}}], "rates": {"100 °C": {"prefactor_THz": 190.0, "log10_of_the_rate_per_second": {"r²SCAN": 3.4, "HSE06": 3.3, "DD-PBE0": 3.2, "HISS": 3.1, "HSE06, relaxed": 3.2}, "range_in_decades": 0.4, "H's_rate_over_D's": 3.0}, "250 °C": {"prefactor_THz": 64.0, "log10_of_the_rate_per_second": {"r²SCAN": 6.1, "HSE06": 6.0, "DD-PBE0": 6.0, "HISS": 5.8, "HSE06, relaxed": 6.0}, "range_in_decades": 0.3, "H's_rate_over_D's": 2.4}, "400 °C": {"prefactor_THz": 36.0, "log10_of_the_rate_per_second": {"r²SCAN": 7.6, "HSE06": 7.5, "DD-PBE0": 7.5, "HISS": 7.3, "HSE06, relaxed": 7.5}, "range_in_decades": 0.2, "H's_rate_over_D's": 2.1}}, "notes": ["Its rates, and H's over D's (in r²SCAN), count the other saddle given too, while the barrier and the prefactor beside them are those of r²SCAN's highest alone. A height over it is from single points at both saddles, as the search left them, with spin tested only at a narrow gap. Relaxed HSE06 takes HSE06's."]}, {"hop": "the proton moves to another O", "saddles_on_the_way": 3, "at_the_highest": "a rearrangement on the way", "H_moves_Å": [3.84], "film's_change": {"furthest_move": "O by 1.03 Å", "move_over_0.5_Å": "3 O and 1 Zn", "bonds_broken": "3 In–O and 2 Zn–O", "bonds_made": "2 In–O and 1 Ga–O"}, "saddle": {"its_unstable_mode_moves_most": "H", "hydrogen": [{"nearest_O_Å": 0.976, "next_O_Å": 1.78, "between_those_O_Å": 2.64, "nearest_O's_metals": "Ga at 1.84 Å (4 O), Zn at 2.16 Å (6 O), In at 2.59 Å (6 O)", "Bader_charge_e": 0.58}], "atoms_within_3.5_Å_of_the_moving_H_xyz": "H 0.00 0.00 0.00; O -0.80 0.56 -0.05; O 0.84 -1.40 -0.73; Ga -1.68 -0.48 -1.28; O 0.96 0.06 2.11; Zn 0.33 2.08 0.99; Zn 2.12 0.19 -1.02; In 0.51 -1.89 1.36; O 1.87 2.11 -0.17; O 1.45 1.25 -2.69; O -1.59 0.49 -2.87; O -1.70 -2.26 -1.75; O -3.29 -0.64 -0.34; In -2.74 1.37 1.47; O 3.35 -0.54 0.31; O -2.08 -0.13 2.79", "imaginary_wavenumber_cm⁻¹": 104}, "end": {"hydrogen_is": "a hydroxyl", "hydrogen": [{"nearest_O_Å": 0.984, "next_O_Å": 1.75, "between_those_O_Å": 2.71, "nearest_O's_metals": "Ga at 1.93 Å (5 O), Zn at 2.16 Å (5 O), In at 2.29 Å (6 O)", "Bader_charge_e": 0.58}]}, "end_over_the_start_eV": {"r²SCAN": 0.35, "HSE06": 0.34, "DD-PBE0": 0.35, "HISS": 0.37, "HSE06, relaxed": 0.35}, "barrier_eV": {"r²SCAN": 0.79, "HSE06": 0.78, "DD-PBE0": 0.78, "HISS": 0.79, "HSE06, relaxed": 0.78}, "barrier's_range_across_methods": {"eV": 0.01, "percent_of_their_mean": 2}, "zero-point_change_eV": -0.02, "rates": {"100 °C": {"prefactor_THz": 19.0, "log10_of_the_rate_per_second": {"r²SCAN": 2.6, "HSE06": 2.8, "DD-PBE0": 2.7, "HISS": 2.7, "HSE06, relaxed": 2.7}, "range_in_decades": 0.2, "H's_rate_over_D's": 1.1}, "250 °C": {"prefactor_THz": 18.0, "log10_of_the_rate_per_second": {"r²SCAN": 5.6, "HSE06": 5.8, "DD-PBE0": 5.7, "HISS": 5.7, "HSE06, relaxed": 5.7}, "range_in_decades": 0.1, "H's_rate_over_D's": 1.1}, "400 °C": {"prefactor_THz": 18.0, "log10_of_the_rate_per_second": {"r²SCAN": 7.3, "HSE06": 7.4, "DD-PBE0": 7.4, "HISS": 7.4, "HSE06, relaxed": 7.4}, "range_in_decades": 0.1, "H's_rate_over_D's": 1.1}}}]}, {"charge": "−1", "start": {"hydrogen_is": "H on metal", "hydrogen": [{"nearest_O_Å": 2.505, "its_metals": "In at 1.75 Å (4 O)", "Bader_charge_e": -0.38}]}, "search": "42 relaxations at neighbouring places, 18 NEBs and 21 saddles", "ionising": "It can give electrons to the conduction band, as it becomes a hydroxyl. In r²SCAN the lowest such way found has its top 0.74 eV over the start. That is only an upper bound, and has no rate, since the band lies well over its true edge at this k-point.", "hops": [{"hop": "H moves among the metals", "saddles_on_the_way": 2, "H_moves_Å": [1.8], "film's_change": {"furthest_move": "O by 1.00 Å", "move_over_0.5_Å": "4 O", "bonds_broken": "1 In–O and 1 Ga–O", "bonds_made": "1 In–O and 1 Zn–O"}, "saddle": {"its_unstable_mode_moves_most": "H", "hydrogen": [{"nearest_O_Å": 2.36, "its_metals": "Ga at 1.68 Å (4 O)", "Bader_charge_e": -0.47}], "atoms_within_3.5_Å_of_the_moving_H_xyz": "H 0.00 0.00 0.00; Ga -0.18 1.02 1.32; Ga 0.64 -1.70 1.26; O -0.68 -0.70 2.15; O 0.70 2.35 0.10; O 1.38 -2.39 -0.36; O 1.38 1.36 2.38; In -2.78 -0.44 -1.41; Ga 2.31 2.10 0.93; O 0.91 -0.95 -3.04; O -1.50 2.12 2.06; O -2.16 -2.40 -0.85; O 2.26 -1.37 2.14; O -3.44 0.04 0.50", "imaginary_wavenumber_cm⁻¹": 238}, "end": {"hydrogen_is": "H on metal", "hydrogen": [{"nearest_O_Å": 2.531, "its_metals": "Ga at 1.57 Å (4 O)", "Bader_charge_e": -0.4}]}, "end_over_the_start_eV": {"r²SCAN": 0.2, "HSE06": 0.22, "DD-PBE0": 0.22, "HISS": 0.23, "HSE06, relaxed": 0.21}, "barrier_eV": {"r²SCAN": 0.6, "HSE06": 0.59, "DD-PBE0": 0.59, "HISS": 0.6, "HSE06, relaxed": 0.59}, "barrier's_range_across_methods": {"eV": 0.01, "percent_of_their_mean": 2}, "zero-point_change_eV": 0.01, "rates": {"100 °C": {"prefactor_THz": 2.0, "log10_of_the_rate_per_second": {"r²SCAN": 4.2, "HSE06": 4.3, "DD-PBE0": 4.3, "HISS": 4.2, "HSE06, relaxed": 4.3}, "range_in_decades": 0.2, "H's_rate_over_D's": 1.3}, "250 °C": {"prefactor_THz": 2.1, "log10_of_the_rate_per_second": {"r²SCAN": 6.5, "HSE06": 6.6, "DD-PBE0": 6.6, "HISS": 6.6, "HSE06, relaxed": 6.6}, "range_in_decades": 0.1, "H's_rate_over_D's": 1.2}, "400 °C": {"prefactor_THz": 2.1, "log10_of_the_rate_per_second": {"r²SCAN": 7.8, "HSE06": 7.9, "DD-PBE0": 7.9, "HISS": 7.8, "HSE06, relaxed": 7.9}, "range_in_decades": 0.1, "H's_rate_over_D's": 1.2}}}, {"hop": "H moves among the metals", "saddles_on_the_way": 2, "H_moves_Å": [2.75], "film's_change": {"furthest_move": "O by 0.96 Å", "move_over_0.5_Å": "4 O", "bonds_broken": "2 In–O and 1 Ga–O", "bonds_made": "2 In–O and 1 Zn–O"}, "saddle": {"its_unstable_mode_moves_most": "H", "hydrogen": [{"nearest_O_Å": 2.37, "its_metals": "In at 1.84 Å (5 O)", "Bader_charge_e": -0.42}], "atoms_within_3.5_Å_of_the_moving_H_xyz": "H 0.00 0.00 0.00; In -1.51 0.95 0.44; O -1.43 -0.89 1.67; O -0.92 1.66 -1.50; O 2.09 0.43 -1.24; In 0.40 0.33 -2.45; O 1.24 -2.41 -0.54; In -0.79 -2.55 -0.85; Ga 2.56 -1.10 -0.38; O -0.92 -1.27 -2.51; O 2.53 -1.06 1.46; O -3.22 0.09 -0.58", "imaginary_wavenumber_cm⁻¹": 263}, "end": {"hydrogen_is": "H on metal", "hydrogen": [{"nearest_O_Å": 2.38, "its_metals": "In at 1.83 Å (5 O), In at 2.29 Å (5 O)", "Bader_charge_e": -0.44}]}, "end_over_the_start_eV": {"r²SCAN": 0.44, "HSE06": 0.36, "DD-PBE0": 0.35, "HISS": 0.31, "HSE06, relaxed": 0.35}, "barrier_eV": {"r²SCAN": 0.89, "HSE06": 0.85, "DD-PBE0": 0.84, "HISS": 0.86, "HSE06, relaxed": 0.85}, "barrier's_range_across_methods": {"eV": 0.04, "percent_of_their_mean": 5}, "zero-point_change_eV": 0.0, "rates": {"100 °C": {"prefactor_THz": 19.0, "log10_of_the_rate_per_second": {"r²SCAN": 1.3, "HSE06": 1.8, "DD-PBE0": 1.9, "HISS": 1.7, "HSE06, relaxed": 1.8}, "range_in_decades": 0.6, "H's_rate_over_D's": 1.4}, "250 °C": {"prefactor_THz": 21.0, "log10_of_the_rate_per_second": {"r²SCAN": 4.8, "HSE06": 5.1, "DD-PBE0": 5.2, "HISS": 5.0, "HSE06, relaxed": 5.2}, "range_in_decades": 0.4, "H's_rate_over_D's": 1.3}, "400 °C": {"prefactor_THz": 21.0, "log10_of_the_rate_per_second": {"r²SCAN": 6.7, "HSE06": 7.0, "DD-PBE0": 7.0, "HISS": 6.9, "HSE06, relaxed": 7.0}, "range_in_decades": 0.3, "H's_rate_over_D's": 1.3}}}]}], "note_on_the_runs": "A run of rough relaxations has up to four, with the time of all and the steps of the longest.", "run_times": ["rough r²SCAN relaxations of a search, in our DFT code, 16 runs (169 atoms): 150 to 576 s each on 8 vCPUs (AMD EPYC).", "rough r²SCAN bands, with their saddles and descents, in our DFT code, 46 runs (169 atoms): 184 to 1,903 s each on 8 vCPUs (AMD EPYC).", "a rough r²SCAN saddle and its descents, in our DFT code (169 atoms): 587 s on 4 vCPUs (AMD EPYC 9755).", "r²SCAN saddle search and single point, in our DFT code, 7 runs (169 atoms): 274 to 492 s each on 8 vCPUs (AMD EPYC, AMD EPYC 9755).", "single points in HSE06, DD-PBE0, HISS, with the search for lower states, in our DFT code, 2 runs (169 atoms): 39 to 40 s each on one H100.", "HSE06 saddle search and single point, in our DFT code (169 atoms): 34 s on one H100.", "r²SCAN relaxation and single point, in our DFT code, 6 runs (169 atoms): 164 to 318 s each on 8 vCPUs (AMD EPYC, AMD EPYC 9755).", "HSE06 relaxation and single point, in our DFT code (169 atoms): 23 s on one H100.", "the whole cell's rough r²SCAN force constants, by finite differences, in our DFT code, 7 runs (169 atoms): 180 to 204 s each on one H200.", "the whole cell's rough r²SCAN force constants, by finite differences, in our DFT code, 3 runs (169 atoms): 183 to 211 s each on one H100.", "single points in HSE06, DD-PBE0, HISS, with the search for lower states, in our DFT code, 10 runs (169 atoms): 38 to 79 s each on one H200.", "HSE06 saddle search and single point, in our DFT code, 5 runs (169 atoms): 32 to 41 s each on one H200.", "HSE06 relaxation and single point, in our DFT code, 5 runs (169 atoms): 22 to 36 s each on one H200.", "single points in r²SCAN, HSE06, DD-PBE0, HISS, with the search for lower states, in our DFT code, 4 runs (169 atoms): 45 to 73 s each on one H100."]}